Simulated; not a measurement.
{"series": "Knocking atoms off Si(100)-(2×1), with one H on each dimer atom, then modified (H replaced by Br: 8 in the cell, or 6.8 per nm²), along the normal", "what_changes": "the kicked atoms", "about": "These values are gathered from the members' own records, and the series may have further members that aren't given here. A pair of members is compared in the methods that have both. The methods disagree on it if two put it in opposite orders, each by more than any stated margin, and it's otherwise too close to tell if one is within that margin. Signs are counted likewise. A percentage is null where the mean size is within the margin. Agreement between methods doesn't show that they're right.", "quantities": [{"quantity": "the least kick that takes it off, in eV", "methods_and_checks": ["Molecular dynamics in r²SCAN in VASP, on few k-points, with each threshold found to within 3%. Where surfaces are compared, each has one site, chosen for its few bonds to the host, and beside a foreign atom if any is. It needn't be the easiest site. A group's atoms all get the same velocity, and the threshold for a recoil of just one of them could be quite different. A sample was searched again in other functionals. Three thresholds in r²SCAN were checked against electron-beam damage. A threshold's largest part is the energy to free an atom, which was checked by 24 elements' cohesive energies, without zero-point or spin–orbit terms. In r²SCAN those are a mean of 0.36 eV (6%) off, and the differences between elements 0.51 eV (25%), of which 94% have the right sign. The three thresholds meet the marks that were set beforehand, but those differences miss theirs, of 20%, so a comparison between elemental solids is rough."], "members": [{"member": "Br from atom 78, with 1 bond to Si", "r²SCAN": 4.76}, {"member": "SiBr from atom 65, with 3 bonds to Si", "note": "A weaker kick tears the group apart, so this doesn't show how strongly its leading atom is held. Its own record lists doubts.", "r²SCAN": 16.0}]}, {"quantity": "the frozen removal energy, in eV", "methods_and_checks": ["In VASP, on few k-points. The energy to take the kicked atoms far away with every atom frozen, theirs and the slab's, as single points on the r²SCAN structure. The slab and the free atoms are each neutral, and each the lowest that a few starting spins led to. The other methods start from r²SCAN's electronic states, and only rVV10 has long-range dispersion. Nothing relaxes, so it's more than a desorption energy. It can't be measured."], "members": [{"member": "Br from atom 78, with 1 bond to Si", "r²SCAN": 3.53, "r²SCAN+rVV10": 3.69, "PBEsol": 3.74, "RPBE": 3.1, "HSE06": 3.45}, {"member": "SiBr from atom 65, with 3 bonds to Si", "note": "Its own record lists doubts.", "r²SCAN": 6.16, "r²SCAN+rVV10": 6.47, "PBEsol": 6.11, "RPBE": 5.21, "HSE06": 6.18}], "agreement": {"margin": 0.1, "all methods": {"on_each_member's_sign": {"agree": 2, "disagree": 0}, "on_each_pair's_order": {"agree": 1, "disagree": 0}}, "r²SCAN+rVV10 against r²SCAN": {"on_each_member's_sign": {"agree": 2, "disagree": 0}, "on_each_pair's_order": {"agree": 1, "disagree": 0}, "mean_difference": 0.235, "mean_absolute_difference_as_percent_of_the_mean_size": 4.9, "mean_absolute_difference_in_changes_between_members_as_percent_of_their_mean_size": 5.7}, "PBEsol against r²SCAN": {"on_each_member's_sign": {"agree": 2, "disagree": 0}, "on_each_pair's_order": {"agree": 1, "disagree": 0}, "mean_difference": 0.08, "mean_absolute_difference_as_percent_of_the_mean_size": 2.7, "mean_absolute_difference_in_changes_between_members_as_percent_of_their_mean_size": 9.9}, "RPBE against r²SCAN": {"on_each_member's_sign": {"agree": 2, "disagree": 0}, "on_each_pair's_order": {"agree": 1, "disagree": 0}, "mean_difference": -0.69, "mean_absolute_difference_as_percent_of_the_mean_size": 14.2, "mean_absolute_difference_in_changes_between_members_as_percent_of_their_mean_size": 19.8}, "HSE06 against r²SCAN": {"on_each_member's_sign": {"agree": 2, "disagree": 0}, "on_each_pair's_order": {"agree": 1, "disagree": 0}, "mean_difference": -0.03, "mean_absolute_difference_as_percent_of_the_mean_size": 1.0, "mean_absolute_difference_in_changes_between_members_as_percent_of_their_mean_size": 3.8}}}]}